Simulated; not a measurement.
{"formula": "K2Ta3Cl9", "space_group": "C2/m", "property": "Bader charges", "method": {"name": "r²SCAN+rVV10, with Bader's analysis of the density", "program": "our DFT code", "known_error": "In our tests on over 100 crystals, our DFT code's and VASP's mean charges of an element differed by 0.01 e in the median, and by about 0.3 e at most, in perchlorates, where our DFT code's match a calculation with all the electrons."}, "notes": ["Sites are numbered by element in the order of the structure's list, and are given only where an element's atoms differ by 0.05 e or more.", "A Bader charge is not an oxidation state: in a salt it's usually smaller, and in an alloy it also counts how the atoms share the space.", "Our own script averages the atoms' charges, and gives any maximum of the density on a bond between two like atoms of a non-metal or metalloid to those atoms.", "The values leave out spin–orbit coupling.", "The remaining notes are on the crystal's structure and ground state.", "The gap of a halide in r²SCAN+rVV10 is typically 25 to 35% too narrow, by our tests."], "structure": {"cell": {"a": 10.077, "b": 16.228, "c": 9.381, "beta": 115.63}, "sites": [["K", "8j", 0.1031, 0.1606, 0.3206], ["Ta", "4i", 0.3853, 0, 0.1341], ["Ta", "8j", 0.1359, 0.4115, 0.1417], ["Cl", "4g", 0, 0.2874, 0], ["Cl", "4i", 0.1717, 0, 0.6622], ["Cl", "4i", 0.2389, 0, 0.2992], ["Cl", "8j", 0.0257, 0.3934, 0.3274], ["Cl", "8j", 0.1905, 0.2017, 0.6752], ["Cl", "8j", 0.2003, 0.107, 0.9905]], "relaxed_in": "r²SCAN+rVV10", "starting_structure": "a measured one from the Crystallography Open Database"}, "values": {"mean_charges_e": {"K": 0.87, "Ta": 1.43, "Cl": -0.67}, "charges_of_unlike_sites_e": {"Ta1": 1.47, "Ta2": 1.42, "Cl1": -0.65, "Cl2": -0.65, "Cl3": -0.73, "Cl4": -0.62, "Cl5": -0.75, "Cl6": -0.65}, "mean_basin_volumes_Å3": {"K": 21.4, "Ta": 13.8, "Cl": 29.0}}, "ground_state": {"method": "r²SCAN+rVV10", "program": "our DFT code", "energy_above_hull_meV_per_atom": 0, "magnetic_order": "none"}, "run_times": {"this_property": ["Our DFT code, r²SCAN+rVV10 single point with Bader charges (28 atoms, 4×4×4 k-mesh): 29 s on 16 vCPUs (AMD EPYC)."]}}